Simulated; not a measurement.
{"fragment": "Al(acac)(CH3)2", "formula": "AlC7H13O2", "abbreviations": {"acac": "acetylacetonate, C5H7O2"}, "face": "Pt(111)", "about": "Part of a network of reactions for the thermal atomic layer deposition of Pt on itself. The slab was cut from the crystal at rev-vdW-DF2's lattice (a = 3.954 Å), and is 6.8 Å thick, with its lowest 50% of atoms held. In rev-vdW-DF2's tests of this slab with Cl, CO and an adatom, a finer k-mesh than the energies' moved an energy of adsorption by up to 0.02 eV (1.5%), a wider cell (where the site was the same) by 0.03 eV (1.7%), and more held layers by 0.04 eV (2.7%), where the percentages are of those energies' mean size.", "method": "Plane-wave PAW DFT. rev-vdW-DF2 made the structures and vibrations, from starts that learned potentials proposed, and r²SCAN+rVV10, optB88-vdW and RPBE are single points on those structures. optB88-vdW is close kin to rev-vdW-DF2, so their agreement shows little, and RPBE has no dispersion, so it binds large fragments too weakly. A star marks what is adsorbed. Each fragment is alone in its cell on a clean face, where a film that grows is crowded and rough. Energies are electronic, with no zero-point energy unless they say so. The slab is Pt100, with its lowest 50 atoms held, in a cell of 1.69 nm² by 25 Å, with a dipole correction. Its k-mesh is 2×2 shifted for structures and 2×2 shifted for energies, which are extrapolated from a Gaussian smearing of 0.2 eV. Each energy had a search for lower electronic states. rev-vdW-DF2's also tested for a magnet, and the other methods have spin only where it found one. Free molecules and solids were relaxed in rev-vdW-DF2 too, in cells and meshes of their own, and each method has one cutoff for them and the slab. Atoms count as bonded within 1.22 times the sum of their covalent radii plus 0.1 Å, and hollows of different stacking aren't told apart. Wavenumbers are with the slab held still, so by the reduced mass the stretch of a bond to one of its atoms is too low, by up to about half where that atom is much the lighter.", "search": "The learned potential PET-MAD relaxed 112 starts, which were made by docking it at random sites. It then tried 96 changes to the lowest. Another learned potential relaxed 144 more starts. DFT relaxed 5 of the proposed structures.", "known_errors": ["Against 9 binding energies of H, O and small molecules on Ru, Rh and Ir, derived from measurements, the mean absolute error was 0.33 eV (29% of the mean size) in rev-vdW-DF2, 0.49 (43%) in r²SCAN+rVV10, 0.33 (29%) in optB88-vdW and 0.29 (25%) in RPBE. In rev-vdW-DF2, all of them were too strong. RPBE's error is mostly that of NH₃ and two alkanes, which it binds too weakly or not at all. In rev-vdW-DF2, 7 differences between them of over 0.2 eV (0.61 on average) were 25% off, and 100% had the right sign. So rev-vdW-DF2 missed our pass mark (0.2 eV and 25%, with differences under 50% off and 85% right in sign). Trends between faces are barely tested. No measured case had a halogen, a precursor or a large ligand, or was on Mo or a compound.", "In all 26 whole reactions that were checked against tabulated enthalpies (of metal halides, carbonyls and RuO₄), all four methods put the way from the gaseous precursor to the film too far uphill, by a mean 1.6 to 1.9 eV a molecule (47% to 57% of the mean size). Their spread doesn't show this error, and how it's shared among the steps is unknown.", "A random 75 early fragments were searched again, about three times as hard and from another seed. In rev-vdW-DF2 that found a state over 0.1 eV lower (3% of a mean formation energy) in 6 of them, by at most 0.8 eV. The larger ones among them had had about 50 to 65 starts on PET-MAD, where later ones have 112."], "first_starts_that_became_something_else_on_PET-MAD": {"Al(acac)(CH3)* + CH3*": 65}, "adsorption_energy_eV": {"reaction": "Al(acac)(CH3)2(g) → Al(acac)(CH3)2*", "rev-vdW-DF2": -1.74, "r²SCAN+rVV10": -2.32, "optB88-vdW": -1.72, "RPBE": 0.63, "range": "2.95 eV, 184% of their mean size (0.60 eV without RPBE)", "signs": "differ, but only by RPBE's"}, "formation_energy_eV": {"reaction": "Al(solid) + 7 CH4(g) + 2 H2O(g) → Al(acac)(CH3)2* + 9.5 H2(g)", "rev-vdW-DF2": 2.93, "r²SCAN+rVV10": 3.05, "optB88-vdW": 2.59, "RPBE": 6.42, "range": "3.83 eV, 102% of their mean size (0.46 eV without RPBE)", "signs": "agree"}, "desorption": {"about": "Whole, by detailed balance with an ideal gas, assuming that every collision sticks with no barrier, on 15 sites a nm². It may react sooner. The adsorbate's atoms vibrate harmonically on a rigid slab, with imaginary modes and those under 50 cm⁻¹ raised to that, which understates the entropy of what is loosely bound.", "°C": [200, 300, 400], "rev-vdW-DF2_zero_point_change_on_adsorbing_eV": 0.0, "free_energy_of_adsorption_at_10_Pa_eV": {"rev-vdW-DF2": [-0.18, 0.15, 0.47], "r²SCAN+rVV10": [-0.76, -0.43, -0.11], "optB88-vdW": [-0.16, 0.17, 0.49]}, "log10_rate_constant_per_s": {"rev-vdW-DF2": [1.9, 5.1, 7.2], "r²SCAN+rVV10": [-4.3, 0.0, 2.9], "optB88-vdW": [2.1, 5.2, 7.4], "range": [6.4, 5.2, 4.5]}, "unbound_at_this_structure_or_too_weakly_bound_for_a_rate_in": ["RPBE"]}, "in_rev-vdW-DF2": {"bonded": "Al to 3 Pt; C to 1 Pt (×3); O to 1 Pt", "bonds_to_the_slab_Å": {"Al1–Pt(s)": [2.42, 2.7, 3.05], "C2–Pt(s)": [2.11], "C14–Pt(s)": [2.14], "C16–Pt(s)": [2.12], "O23–Pt(s)": [2.16]}, "own_bonds_Å": {"Al1–C6": 1.96, "C10–C14": 1.52, "Al1–O15": 1.77, "C14–O15": 1.37, "C14–C16": 1.55, "C16–C18": 1.48, "C18–C19": 1.49, "C18–O23": 1.25}, "bader_charge_e": 0.78, "bader_charges_e": {"Al1": 2.28, "C2": -0.18, "C6": -0.7, "C10": 0.02, "C14": 0.56, "O15": -1.3, "C16": -0.07, "C18": 0.86, "C19": 0.01, "O23": -1.04}, "work_function_eV": {"clean": 5.94, "with_it": 5.0}, "d_band_centre_of_the_bonded_atoms_when_clean_eV": -2.17, "largest_move_of_a_slab_atom_Å": 0.35, "wavenumbers_cm-1": "56 72 84 92 105 116 125 129 141 147 190 197 210 217 236 259 265 272 302 366 446 453 466 522 584 623 644 647 654 691 754 781 786 883 947 954 983 990 1011 1083 1135 1162 1185 1203 1305 1333 1334 1371 1389 1395 1399 1399 1405 1413 1425 1524 2883 2891 2926 2942 2948 2952 2978 2995 3007 3009 3013 3029 3062", "poses_and_their_eV_above_it_on_the_structures_mesh": [["Al to 3 Pt; C to 1 Pt (×3); O to 1 Pt", 0.0], ["Al to 3 Pt; C to 1 Pt (×3); O to 1 Pt", 0.05], ["Al to 3 Pt; C to 1 Pt (×2); O to 1 Pt", 0.18]], "structure_Å": "Al1 0.00 0.00 2.23; C2 1.66 -2.00 2.34; H3 0.79 -2.01 3.02; H4 2.44 -1.33 2.72; H5 2.05 -3.04 2.35; C6 0.95 1.03 3.59; H7 0.44 1.99 3.75; H8 0.98 0.49 4.55; H9 1.98 1.25 3.27; C10 -2.04 -3.09 2.85; H11 -2.73 -3.83 2.40; H12 -1.01 -3.45 2.72; H13 -2.26 -3.02 3.93; C14 -2.23 -1.70 2.25; O15 -1.44 -0.79 2.90; C16 -3.73 -1.34 2.16; H17 -4.34 -2.09 2.68; C18 -4.01 0.03 2.65; C19 -4.88 0.20 3.85; H20 -5.85 -0.29 3.66; H21 -5.03 1.26 4.08; H22 -4.42 -0.31 4.72; O23 -3.49 1.05 2.15; Pt(s) -1.64 -1.58 0.20; Pt(s) 1.20 -1.53 0.35; Pt(s) -0.22 0.97 0.02; Pt(s) -4.40 -1.48 0.15; Pt(s) -3.00 0.99 0.05"}, "doubts": ["Some of these results are doubtful; see the notes after them."], "notes_on_the_results": {"doubts": ["In DFT 2 of its 5 starts didn't stay whole, and the lowest of those became Al(acac)(CH3)* + CH3*, so this minimum may be a high and short-lived one, whose energy is no guide to how strongly the face binds it."]}, "run_times": ["a search for a fragment's poses with the learned potential PET-MAD (123 atoms): 1,896 s on 16 vCPUs (AMD EPYC).", "relaxations with a learned potential, and not DFT (123 atoms): 30 s on one shared H100.", "rev-vdW-DF2 relaxation of a slab, 6 runs (100 to 123 atoms): 124 to 1,357 s each on 16 vCPUs (AMD EPYC, Intel Xeon).", "rev-vdW-DF2 single point on a slab, with a search for lower electronic states, 3 runs (100 to 123 atoms): 39 to 1,168 s each on 16 vCPUs (AMD EPYC, Intel Xeon).", "r²SCAN+rVV10 single point on a slab, with a search for lower electronic states, 2 runs (100 to 123 atoms): 258 to 651 s each on 16 vCPUs (AMD EPYC, Intel Xeon).", "optB88-vdW single point on a slab, with a search for lower electronic states, 2 runs (100 to 123 atoms): 83 to 133 s each on 16 vCPUs (AMD EPYC).", "RPBE single point on a slab, with a search for lower electronic states, 2 runs (100 to 123 atoms): 65 to 174 s each on 16 vCPUs (AMD EPYC, Intel Xeon).", "rev-vdW-DF2 force constants of an adsorbate by finite differences in the DFT code, 4 runs (123 atoms): 1,646 to 2,472 s each on 16 vCPUs (AMD EPYC)."]}